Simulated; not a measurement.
{"formula": "ScSeBr", "space_group": "Pmmn", "property": "band gap", "method": {"name": "HSE06, without phonons or spin–orbit coupling, but for the values that name the coupling", "program": "dft", "known_error": "In our tests on 150 semiconductors to which it gave 1 to 4 eV, HSE06 missed the measured gap by 0.3 eV on average, and was up to about 1 eV too narrow in ionic ones."}, "notes": ["In our tests on 16 gaps under 4 eV, HSE06 with the coupling was 0.2 eV narrower than measured on average, and it can be 1 eV narrower in an ionic crystal.", "Coordinates of k are in the reciprocal axes of the conventional cell."], "structure": {"origin_choice": 2, "cell": {"a": 3.82, "b": 5.36, "c": 7.816}, "sites": [["Sc", "2a", 0.25, 0.25, 0.1339], ["Se", "2b", 0.25, 0.75, 0.1093], ["Br", "2b", 0.25, 0.75, 0.6301]], "relaxed_in": "r²SCAN+rVV10", "starting_structure": "a calculated one, made by putting other elements into a structure from the Materials Project or the Crystallography Open Database and relaxing it with the learned potential PET-OMat"}, "values": {"band_gap_eV": 2.37, "gap_type": "indirect", "valence_top_at": "Γ", "conduction_bottom_at": "zone-boundary point k = (0.5, 0, 0)", "least_direct_gap_eV": 2.41, "least_direct_gap_at": "Γ", "band_gap_with_spin_orbit_eV": 2.29}, "ground_state": {"method": "r²SCAN+rVV10", "program": "dft", "energy_above_hull_meV_per_atom": 2, "band_gap_eV": 1.78, "magnetic_order": "none"}, "notes_on_the_results": {"notes": ["The gap with spin–orbit coupling is HSE06's, less the 0.08 eV that the coupling takes from the gap in r²SCAN on this structure."]}, "run_times": {"this_property": ["HSE06 single point with band energies (6 atoms, 72 k-points, bands at 2 k-points): 13 s on 16 vCPUs (AMD EPYC).", "r²SCAN single point, 2 runs (6 atoms): 4 s (60 k-points) and 8 s (240 k-points) on 4 vCPUs.", "r²SCAN single point with band energies, 2 runs (6 atoms, 60 k-points): 4 s (bands at 87 k-points) and 7 s (bands at 8 k-points) on 4 vCPUs (Intel Xeon 6975P-C).", "r²SCAN+SOC single point with band energies (6 atoms, 60 k-points, with a search for the band edges over many further k-points): 5 s on 16 vCPUs (Intel Xeon).", "Together these used 6.3 vCPU-minutes.", "Of these, the runs added for a study of the band edges with spin–orbit coupling (methods run: r²SCAN, r²SCAN+SOC) used 2.9 vCPU-minutes.", "A calculation may also rest on runs that weren't added for it."]}}